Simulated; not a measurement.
{"material": "amorphous Sc₀.₆Si₀.₄O₁.₀₃N₀.₄₄ on Si", "family": "amorphous insulators on silicon, germanium and other cubic channels", "design": {"channel": "Si", "host": "Sc", "guest": "Si", "share": 0.4, "nitrogen": 0.3}, "what": "one cell of amorphous Sc₀.₆Si₀.₄O₁.₀₃N₀.₄₄", "formula": "Sc27N19O48Si18", "method": "Quenched from the melt with the learned potential PET-MAD, which also gave the vibrations, and relaxed with its cell in r²SCAN (our DFT code). The gap with vibrations is from one snapshot, so its difference from the gap at rest is noisy. A gap is at Γ. It passes over one filled level for every 20 anions, and up to as many empty ones that are spread over fewer than ten atoms. The optical permittivity is from r²SCAN in VASP.", "check_against_measurements": {"summary": "This method failed its check, against internal photoemission from one group on 12 channels and photoemission from seven groups on silicon. Between channels, a change in the insulator's conduction edge over the channel's valence edge was 0.68 eV off (root mean square), where 0.5 was allowed and predicting no change gives 0.70. A change of insulator was 0.69 eV off for electrons, against 0.64, and 0.87 for holes, against 0.92. Without silica, both were about twice as far off as predicting no change. Against internal photoemission, the conduction edges of insulators other than silica lay 0.5 eV too low on silicon, on average, and 0.5 eV too high on germanium. Barriers for holes were 0.7 eV too high on average, and Al₂O₃'s and HfO₂'s on silicon 0.9 to 2.3 eV too high. Nine of the alloy channels weren't compared, SiGe among them. The channel's gap, which the barrier for electrons subtracts, is unchecked, as are the density, the permittivity and the bonds.", "properties": {}}, "caveats": ["By our own rule, a cell is partly crystallised if its cations' strongest Bragg peak is over half a perfect crystal's. Glassy ones have 0.15 to 0.4 of it, and some lie between.", "The hybrid's gaps of these glasses can miss those of real films by about 2 eV either way. Silica's is 9.9 eV against a measured 8.9 (Afanas'ev and Stesmans, 2000)."], "quench_ps": 13.8, "partly_crystallised": false, "density_g_cm3": 3.155, "optical_permittivity_zz": 3.823, "gap_ev": {"r2scan": 3.745, "hse06": 4.772, "dielectric_dependent_pbe0": 5.634, "dielectric_dependent_pbe0_with_vibrations": 5.473}, "cations": {"Sc": {"anions_around": 5.556, "median_bond_angstrom": 2.121}, "Si": {"anions_around": 4.0, "median_bond_angstrom": 1.677}}, "largest_force_left_ev_angstrom": 0.033, "structure_from_learned_potential": {"lattice_angstrom": [[11.338, 0.0, 0.0], [0.0, 11.338, 0.0], [0.0, 0.0, 11.338]], "sites_fractional": [["O", 0.5715, 0.8352, 0.4772], ["O", 0.4566, 0.7717, 0.0533], ["O", 0.5559, 0.5866, 0.7239], ["Sc", 0.0211, 0.9148, 0.9114], ["N", 0.5405, 0.3192, 0.4083], ["Si", 0.1823, 0.1116, 0.7948], ["Sc", 0.1208, 0.4101, 0.4661], ["O", 0.2831, 0.8606, 0.1986], ["Si", 0.9168, 0.3126, 0.3734], ["Si", 0.1749, 0.3443, 0.9316], ["Si", 0.3971, 0.3035, 0.0997], ["O", 0.4621, 0.4167, 0.1528], ["N", 0.8247, 0.5053, 0.0591], ["N", 0.4231, 0.0128, 0.1286], ["O", 0.1199, 0.4094, 0.646], ["Si", 0.5915, 0.4474, 0.7204], ["Sc", 0.6799, 0.4289, 0.4242], ["Si", 0.4748, 0.9042, 0.3981], ["O", 0.7986, 0.7415, 0.6589], ["Si", 0.2901, 0.8628, 0.7731], ["O", 0.5671, 0.1205, 0.7534], ["Sc", 0.8595, 0.8814, 0.5559], ["Sc", 0.288, 0.314, 0.6556], ["Sc", 0.6702, 0.7314, 0.3328], ["O", 0.8419, 0.8152, 0.3921], ["N", 0.1437, 0.4721, 0.8672], ["O", 0.7794, 0.9051, 0.191], ["O", 0.2054, 0.7791, 0.8556], ["Sc", 0.5134, 0.6863, 0.572], ["O", 0.1392, 0.5801, 0.4448], ["N", 0.7925, 0.1807, 0.7364], ["O", 0.7099, 0.4358, 0.241], ["Sc", 0.8054, 0.3383, 0.1303], ["O", 0.1817, 0.0656, 0.4152], ["N", 0.4838, 0.2218, 0.0141], ["O", 0.231, 0.2455, 0.8405], ["Si", 0.7848, 0.3339, 0.7277], ["N", 0.9356, 0.337, 0.768], ["Sc", 0.6441, 0.1487, 0.3646], ["N", 0.9758, 0.0108, 0.3011], ["O", 0.7354, 0.9565, 0.6811], ["Sc", 0.6278, 0.221, 0.8985], ["N", 0.9415, 0.5701, 0.7558], ["O", 0.2946, 0.3662, 0.4906], ["O", 0.6191, 0.6045, 0.4417], ["Si", 0.9394, 0.7007, 0.6869], ["Sc", 0.7711, 0.8384, 0.8161], ["Sc", 0.4613, 0.5934, 0.1333], ["Sc", 0.7683, 0.0273, 0.0631], ["N", 0.0058, 0.7448, 0.5613], ["O", 0.2671, 0.3487, 0.0441], ["O", 0.9524, 0.8011, 0.7959], ["Si", 0.0371, 0.0819, 0.4225], ["O", 0.6411, 0.1279, 0.1831], ["Sc", 0.229, 0.6236, 0.9352], ["Sc", 0.5118, 0.6963, 0.8785], ["O", 0.3782, 0.1673, 0.5985], ["N", 0.071, 0.8925, 0.0924], ["O", 0.631, 0.6396, 0.1717], ["Si", 0.8412, 0.9402, 0.3128], ["O", 0.1657, 0.1547, 0.6534], ["O", 0.3383, 0.8953, 0.4395], ["O", 0.5007, 0.8314, 0.2709], ["O", 0.1528, 0.1072, 0.1815], ["Sc", 0.9306, 0.1922, 0.9117], ["Sc", 0.1247, 0.2838, 0.1737], ["O", 0.8233, 0.6339, 0.2781], ["O", 0.9369, 0.4486, 0.4182], ["O", 0.3976, 0.5802, 0.9555], ["N", 0.6862, 0.4009, 0.835], ["O", 0.4822, 0.0453, 0.3712], ["Si", 0.151, 0.7969, 0.174], ["O", 0.6447, 0.1301, 0.5479], ["Sc", 0.2794, 0.0297, 0.561], ["O", 0.3715, 0.5745, 0.2829], ["Si", 0.5368, 0.0961, 0.0839], ["O", 0.3528, 0.6677, 0.5441], ["N", 0.0123, 0.2294, 0.4538], ["Si", 0.0348, 0.4547, 0.757], ["O", 0.1868, 0.67, 0.1033], ["O", 0.6927, 0.6991, 0.8955], ["O", 0.0604, 0.2902, 0.0008], ["Si", 0.7531, 0.5598, 0.1772], ["Sc", 0.2003, 0.5849, 0.2744], ["O", 0.9521, 0.304, 0.2305], ["N", 0.041, 0.08, 0.8245], ["Sc", 0.3913, 0.3908, 0.3393], ["N", 0.611, 0.0303, 0.9695], ["Sc", 0.2048, 0.7483, 0.5026], ["O", 0.3449, 0.2397, 0.223], ["O", 0.9464, 0.0928, 0.0758], ["O", 0.7747, 0.2208, 0.9991], ["O", 0.2317, 0.8711, 0.6408], ["O", 0.848, 0.9471, 0.9281], ["Sc", 0.9804, 0.1736, 0.6507], ["Sc", 0.5265, 0.2568, 0.5746], ["Si", 0.4207, 0.8673, 0.15], ["Sc", 0.9695, 0.6626, 0.3976], ["O", 0.7616, 0.017, 0.4003], ["Sc", 0.7948, 0.55, 0.891], ["N", 0.4404, 0.8303, 0.782], ["Si", 0.6888, 0.0906, 0.6766], ["O", 0.7808, 0.2728, 0.3812], ["O", 0.4662, 0.3724, 0.7063], ["O", 0.1758, 0.409, 0.2824], ["Si", 0.0366, 0.0207, 0.1606], ["Sc", 0.3111, 0.0654, 0.268], ["O", 0.9795, 0.0211, 0.5435], ["N", 0.1057, 0.7463, 0.3064], ["Sc", 0.4713, 0.9999, 0.8518], ["N", 0.6902, 0.3883, 0.6148], ["N", 0.2877, 0.0104, 0.817]]}, "structure_after_r2scan": {"lattice_angstrom": [[11.04, 0.023, -0.027], [0.023, 11.387, -0.005], [-0.027, -0.005, 11.528]], "sites_fractional": [["O", 0.5787, 0.8311, 0.4738], ["O", 0.4576, 0.7771, 0.0546], ["O", 0.5557, 0.5865, 0.7247], ["Sc", 0.0289, 0.9107, 0.9078], ["N", 0.5431, 0.32, 0.4035], ["Si", 0.1806, 0.1111, 0.7964], ["Sc", 0.1222, 0.4121, 0.467], ["O", 0.2842, 0.8672, 0.201], ["Si", 0.919, 0.3077, 0.3713], ["Si", 0.176, 0.3461, 0.9305], ["Si", 0.4002, 0.3105, 0.1003], ["O", 0.4636, 0.4237, 0.1543], ["N", 0.8179, 0.4918, 0.0585], ["N", 0.4279, 0.0174, 0.1316], ["O", 0.123, 0.4136, 0.6446], ["Si", 0.5897, 0.4475, 0.7198], ["Sc", 0.691, 0.4295, 0.4245], ["Si", 0.4751, 0.8984, 0.3991], ["O", 0.7903, 0.7418, 0.6574], ["Si", 0.2891, 0.8634, 0.7762], ["O", 0.5615, 0.1143, 0.7565], ["Sc", 0.852, 0.8808, 0.5525], ["Sc", 0.2856, 0.3103, 0.6558], ["Sc", 0.6728, 0.7288, 0.3272], ["O", 0.842, 0.814, 0.3891], ["N", 0.1436, 0.4726, 0.8658], ["O", 0.775, 0.9049, 0.1931], ["O", 0.201, 0.7807, 0.8575], ["Sc", 0.526, 0.6825, 0.5704], ["O", 0.1376, 0.5812, 0.441], ["N", 0.7889, 0.1824, 0.7341], ["O", 0.7092, 0.4362, 0.245], ["Sc", 0.7932, 0.3232, 0.1395], ["O", 0.1862, 0.0613, 0.4138], ["N", 0.4859, 0.227, 0.016], ["O", 0.2303, 0.245, 0.8414], ["Si", 0.7848, 0.3349, 0.7256], ["N", 0.9387, 0.3358, 0.7655], ["Sc", 0.6409, 0.1467, 0.3657], ["N", 0.9749, 0.0125, 0.2998], ["O", 0.7358, 0.9591, 0.6808], ["Sc", 0.6255, 0.223, 0.8934], ["N", 0.9388, 0.5702, 0.7537], ["O", 0.2991, 0.3645, 0.4919], ["O", 0.6267, 0.6021, 0.4395], ["Si", 0.9352, 0.7001, 0.6843], ["Sc", 0.7704, 0.8384, 0.8145], ["Sc", 0.456, 0.5999, 0.134], ["Sc", 0.7724, 0.021, 0.0617], ["N", 0.0027, 0.7446, 0.5609], ["O", 0.2689, 0.3564, 0.0424], ["O", 0.9521, 0.8005, 0.7913], ["Si", 0.0382, 0.0811, 0.4209], ["O", 0.6468, 0.1379, 0.1831], ["Sc", 0.2236, 0.6257, 0.937], ["Sc", 0.5122, 0.6947, 0.8795], ["O", 0.3796, 0.1649, 0.5978], ["N", 0.0707, 0.8962, 0.0918], ["O", 0.6309, 0.6376, 0.1702], ["Si", 0.839, 0.9395, 0.3129], ["O", 0.1663, 0.1504, 0.6566], ["O", 0.3399, 0.8813, 0.4481], ["O", 0.5034, 0.8321, 0.271], ["O", 0.1526, 0.1115, 0.1818], ["Sc", 0.9305, 0.1976, 0.9124], ["Sc", 0.1283, 0.2876, 0.1722], ["O", 0.8286, 0.6312, 0.2722], ["O", 0.9269, 0.4425, 0.4206], ["O", 0.3953, 0.5833, 0.9578], ["N", 0.6854, 0.4005, 0.8316], ["O", 0.4753, 0.0401, 0.3749], ["Si", 0.1509, 0.8008, 0.1751], ["O", 0.6402, 0.1324, 0.549], ["Sc", 0.2839, 0.0266, 0.5587], ["O", 0.3715, 0.5798, 0.2855], ["Si", 0.5408, 0.1027, 0.0849], ["O", 0.3587, 0.6622, 0.5535], ["N", 0.0168, 0.2277, 0.4527], ["Si", 0.0357, 0.4555, 0.7547], ["O", 0.1905, 0.6742, 0.1044], ["O", 0.6962, 0.6976, 0.8959], ["O", 0.0609, 0.292, 0.0004], ["Si", 0.7547, 0.5542, 0.1758], ["Sc", 0.196, 0.5868, 0.2722], ["O", 0.9542, 0.3043, 0.2306], ["N", 0.0352, 0.0792, 0.8236], ["Sc", 0.3905, 0.3959, 0.3379], ["N", 0.6119, 0.0337, 0.9722], ["Sc", 0.2118, 0.7452, 0.5072], ["O", 0.3453, 0.2445, 0.2194], ["O", 0.943, 0.098, 0.0785], ["O", 0.7722, 0.2231, 0.9944], ["O", 0.2325, 0.872, 0.6449], ["O", 0.8513, 0.9382, 0.9313], ["Sc", 0.9763, 0.1656, 0.6524], ["Sc", 0.5234, 0.2651, 0.5671], ["Si", 0.4241, 0.8723, 0.151], ["Sc", 0.9691, 0.6665, 0.3967], ["O", 0.7567, 0.0119, 0.4022], ["Sc", 0.7955, 0.5465, 0.8935], ["N", 0.4426, 0.832, 0.7882], ["Si", 0.683, 0.0913, 0.6761], ["O", 0.7808, 0.2645, 0.3725], ["O", 0.4617, 0.3724, 0.7058], ["O", 0.1793, 0.4095, 0.2846], ["Si", 0.0355, 0.0235, 0.1605], ["Sc", 0.3129, 0.0711, 0.2653], ["O", 0.9778, 0.0198, 0.5389], ["N", 0.105, 0.7485, 0.3042], ["Sc", 0.4703, 0.9985, 0.8601], ["N", 0.6882, 0.3892, 0.6139], ["N", 0.2833, 0.0078, 0.8258]]}, "run_times": ["r²SCAN and HSE06 on the channel's crystal in our DFT code (8 atoms): 26 s on 16 vCPUs (Intel Xeon).", "melt, quench and vibrations of the glass with PET-MAD, 6 runs (112 atoms): 1,580 to 2,376 s each on 4 vCPUs (AMD EPYC, Intel Xeon).", "r²SCAN relaxation of the glass in our DFT code, 6 runs (112 atoms): 109 to 357 s each on 16 vCPUs (AMD EPYC, Intel Xeon).", "levels of the glass in our DFT code, once with HSE06 and twice with dielectric-dependent PBE0, 6 runs (112 atoms): 243 to 431 s each on 16 vCPUs (AMD EPYC, Intel Xeon).", "melt and quench of the insulator on the channel with PET-MAD, 10 runs (231 atoms): 549 to 1,728 s each on 16 vCPUs (AMD EPYC, Intel Xeon).", "r²SCAN relaxation of the stack in our DFT code, 10 runs (231 atoms): 118 to 275 s each on 16 vCPUs (AMD EPYC, Intel Xeon)."]}